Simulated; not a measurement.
{"formula": "MnZrO4", "space_group": "P2/c", "property": "magnetocrystalline anisotropy and orbital moments", "method": {"name": "r²SCAN with spin–orbit coupling, in the projected form, by second variation", "program": "dft", "known_error": "On insulators with first-row d³ or high-spin d⁵ ions in our tests, it missed the measured anisotropy by up to 0.35 meV per magnetic atom. On eight of those in the DFT code, second variation missed by up to 0.13 meV, which was half of that crystal's measured value, and gave the wrong sign for one with a tiny anisotropy. r²SCAN has no unique form for spins that can tilt. On 60 random magnets with small cells, in the DFT code but with older PAW data and coarser k-meshes, the spin–orbit part in its multicollinear form, which we trust less, differed from the projected form's by a median of 21%, and had the other sign for 6. In the projected form, second variation came within 10% of self-consistent runs for 56 of the 58 of those that had both."}, "notes": ["In the calculated order, spins are opposed in all of the Mn–Mn pairs at 3.04 Å and in none at 4.32 Å. The real crystal's pattern can be another.", "The anisotropy is for 0 K, and includes the dipolar energy. We haven't tested the orbital moments against measurements.", "An element's sites are numbered as they come in the structure.", "The remaining notes are on the crystal's structure and ground state.", "In our tests on oxides, the gap in r²SCAN with a U missed measured ones by 0.5 eV on average, and was about as often too wide as too narrow.", "r²SCAN+U can choose the wrong magnetic order, or give one to a crystal that really has none."], "caution": "Some of these results are doubtful; see the notes after them.", "structure": {"cell": {"a": 4.779, "b": 5.204, "c": 5.04, "beta": 98.84}, "sites": [["Mn", "2e", 0, 0.1634, 0.25], ["Zr", "2f", 0.5, 0.719, 0.25], ["O", "4g", 0.2313, 0.0794, 0.9832], ["O", "4g", 0.2571, 0.4055, 0.402]], "relaxed_in": "r²SCAN+U (U = 1.7 eV on Mn)", "starting_structure": "a calculated one from the Alexandria database"}, "values": {"anisotropy_constant_MJ_per_m3": 0.09, "anisotropy_energy_meV_per_magnetic_atom": 0.035, "easy_axis": "b", "hard_axis": "[1 0 0.24]", "direction_is_clear_of_the_known_error": false, "orbital_moments_μB": {"spins along b": {"Mn": -0.018, "O2": 0.001}, "spins along [−0.10 0 1]": {"Mn": -0.015, "O2": 0.002}}}, "ground_state": {"method": "r²SCAN+U", "program": "dft", "energy_above_hull_meV_per_atom": 44, "magnetic_order": "antiferromagnetic"}, "notes_on_the_results": {"notes": ["Spin–orbit coupling is added to the collinear state by second variation. In r²SCAN the spin moments within atomic spheres are Mn ±2.41, O2 ±0.05 μB. This calculation leaves out the U, so its moments and gap differ from the ground state's. Without spin–orbit coupling, and on a rough k-mesh, the gap is about 2.0 eV.", "The easiest direction comes out as b. Spins along [−0.10 0 1] cost 0.0350 meV per magnetic atom more, and along [1 0 0.24], the hardest, 0.1097. The barrier between the first two is K = 0.090 MJ/m³. K is less than semilocal functionals usually miss by in an insulator, so which direction is easier isn't settled.", "In meV per magnetic atom, the energy along [−0.10 0 1] less that along b is made of +0.0260 from spin–orbit coupling in second variation and +0.0090 from the dipolar fields between the atoms (without a sample's shape). Half the change in each element's spin–orbit energy is Mn +0.0263, Zr +0.0025, O −0.0025. That splits what two elements cause together equally between them, and would add up to the first part if second order were exact.", "Orbital moments are means over a site's atoms, projected on orthogonalised (Löwdin) atomic orbitals, in second variation, and positive where parallel to the atom's spin.", "The dipolar part is summed over the spin density of the run without spin–orbit coupling. It leaves out each atom's field on itself, taking an atom to be all the points that lie nearest to it. With touching spheres as the atoms, it would be +0.0083 meV per magnetic atom, in place of +0.0090.", "In its projected form, r²SCAN sees the spin density only along the direction that is being tested, so a tilt of the spins away from that direction has no exchange field.", "The finest k-mesh has 360 points, with a smearing of 0.05 eV. The directions are compared by their free energies at that smearing. The PAW data and the cutoff, of 594 eV, are the defaults of the DFT code."]}, "run_times": {"this_property": ["r²SCAN single point (24 atoms, 45 k-points, spin-polarised): 18 s on 4 vCPUs (Intel Xeon).", "NumPy and SciPy, dipolar sum over the spin density: 14 s on 4 vCPUs (Intel Xeon).", "r²SCAN single point with force-theorem magnetic anisotropy, continued from the converged state (24 atoms, 45 k-points, 360-point k-mesh for the non-self-consistent bands, spin-polarised): 3.4 min on 4 vCPUs (Intel Xeon).", "Together these used 16 vCPU-minutes."]}}